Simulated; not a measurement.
{"formula": "BaMnPtO6", "space_group": "P312", "property": "effective masses", "method": {"name": "r²SCAN without spin–orbit coupling or phonons, as the bare bands' conductivity masses, averaged over each edge's carriers at 300 K", "program": "The DFT code and BoltzTraP2 26.3.1", "known_error": "We have no test on magnets or on bands as narrow as its holes', whose masses depend strongly on the functional, and whose real carriers often hop as small polarons."}, "notes": ["A carrier's mass is the harmonic mean over directions.", "The distance to the next band is the least at one k-point, among the states within 0.1 eV of the edge.", "The moments are held in their order, which a real crystal may have lost at 300 K. Another order, even of nearly the same energy, can halve or double a heavy mass.", "Values are capped at 50 mₑ. A heavier mass is only rough, and the interpolation's noise can make it far too light.", "The remaining notes are on the crystal's structure and ground state.", "With spin–orbit coupling a gap in r²SCAN is usually too narrow, so it needn't be nearer the real one than the gap without.", "The magnetic orders were compared without spin–orbit coupling, which is strong on Pt, and can change which is lowest.", "r²SCAN can choose the wrong magnetic order, or give one to a crystal that really has none."], "caution": "Some of these results are doubtful; see the notes after them.", "values": {"electron_mass_mₑ": 2.0, "electron_masses_by_direction_mₑ": {"in the ab plane": 1.3, "along c": "over 50"}, "electron_density_of_states_mass_mₑ": 3.7, "effective_density_of_conduction_states_at_300_K_per_cm3": 1.8e+20, "distance_to_the_next_conduction_band_of_its_spin_eV": 0.0, "hole_mass_mₑ": 9.5, "hole_masses_by_direction_mₑ": {"in the ab plane": 6.5, "along c": "over 50"}, "hole_density_of_states_mass_mₑ": 9.8, "effective_density_of_valence_states_at_300_K_per_cm3": 7.7e+20, "distance_to_the_next_valence_band_of_its_spin_eV": 0.06}, "structure": {"cell": {"a": 5.119, "c": 5.71}, "sites": [["Ba", "1a", 0, 0, 0], ["Mn", "1d", "1/3", "2/3", 0.5], ["Pt", "1f", "2/3", "1/3", 0.5], ["O", "6l", 0.0113, 0.3929, 0.6867]], "relaxed_in": "r²SCAN", "starting_structure": "a calculated one from the Alexandria database"}, "ground_state": {"method": "r²SCAN", "program": "dft", "energy_above_hull_meV_per_atom": 79, "magnetic_order": "antiferromagnetic"}, "notes_on_the_results": {"notes": ["Spin–orbit coupling, which is left out, takes much of r²SCAN's gap, so the real masses may be far from these, and even several times lighter.", "Electrons: 1.34 mₑ in the ab plane and 100 along c, with a harmonic mean of 1.99. Their density-of-states mass, with all bands and valleys, is 3.74 mₑ. Two bands of one spin meet at the edge, to within 5 meV.", "Holes: 6.50 mₑ in the ab plane and 150 along c, with a harmonic mean of 9.54. Their density-of-states mass, with all bands and valleys, is 9.83 mₑ. At the edge's own wavevector, the next band of its spin lies 0.06 eV lower. Among the states within 0.1 eV of the edge, that vertical distance is no smaller.", "The gap of these bands, 0.33 eV, is well under HSE06's, 1.24, but HSE06 can overstate the gaps of such compounds, so either may be the nearer.", "The real crystal may be a metal, without these band edges.", "The magnetic cell is twice as large as the crystal's primitive cell. That folds the bands, so the next band can be the same one, brought from another wavevector.", "The remaining notes are on the crystal's structure and ground state.", "Without a U, the gap in r²SCAN of a compound with moments on an open d shell can be several times too narrow."]}, "run_times": {"this_property": ["r²SCAN single point with band energies, 6 runs (18 atoms, 256 k-points, spin-polarised): from 15 s (bands at 2 k-points) to 79 s (bands at 320 k-points) on 16 vCPUs (AMD EPYC), summing to 4.2 min.", "BoltzTraP2, band interpolation and Boltzmann transport (18 atoms, 12 bands, 141 irreducible k-points): 10 s on 4 vCPUs (AMD EPYC).", "Together these used 67 vCPU-minutes."]}}